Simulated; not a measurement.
{"formula": "C12H10CoN4O6V2", "space_group": "P-1", "property": "magnetic ordering temperature, exchange couplings and magnons", "method": {"name": "r²SCAN+rVV10 fit to collinear orders' energies, with a classical Monte Carlo", "program": "The DFT code and UppASD 6.0.2", "known_error": "On insulators in our tests, it came within a quarter of the measured ordering temperature for 8 of 17, and was mostly too high."}, "notes": ["These values belong to the calculated collinear order, which may well not be the real one, and another order would have others.", "The couplings are from the energies of collinear orders, with the relaxed crystal held. 13 runs were made, in cells of up to 140 atoms. The k-meshes have 8 to 18 points.", "The model leaves out anisotropy, which can hold a collinear order against a small gain.", "The Curie–Weiss temperature is much rougher than an ordering temperature, and can have the wrong sign where couplings compete.", "A coupling's neighbours are the number of such pairs that an atom of its first site has, on average.", "With the same couplings, quantum spins S would have mean-field and Curie–Weiss temperatures (S + 1)/S times as large as these classical ones.", "The remaining notes are on the crystal's structure and ground state.", "Without a U, the gap in r²SCAN+rVV10 of a compound with moments on an open d shell can be several times too narrow.", "r²SCAN+rVV10 can choose the wrong magnetic order, or give one to a crystal that really has none."], "caution": "Some of these results are doubtful; see the notes after them.", "values": {"neel_temperature_K": null, "mean_field_temperature_K": null, "curie_weiss_temperature_K": -22, "model_keeps_the_order": false, "magnon_bandwidth_meV": null, "mean_spins_with_what_they_induce_μB": {"Co": 3.0}, "chief_couplings": [{"pair": "Co–Co", "distance_Å": 3.95, "neighbours": 1, "spins": "opposed", "J_meV": -5.5}, {"pair": "Co–Co", "distance_Å": 5.97, "neighbours": 1, "spins": "opposed", "J_meV": -0.38}, {"pair": "Co–Co", "distance_Å": 6.58, "neighbours": 1, "spins": "opposed", "J_meV": 0.11}]}, "structure": {"cell": {"a": 7.789, "b": 8.604, "c": 11.494, "alpha": 105.84, "beta": 95.76, "gamma": 101.51}, "sites": [["Co", "2i", 0.117, 0.3316, 0.4095], ["V", "2i", 0.2625, 0.7612, 0.472], ["V", "2i", 0.3471, 0.0278, 0.3123], ["C", "2i", 0.0472, 0.5475, 0.7964], ["C", "2i", 0.1517, 0.3419, 0.9486], ["C", "2i", 0.1854, 0.7951, 0.804], ["C", "2i", 0.2115, 0.2575, 0.0256], ["C", "2i", 0.2235, 0.5123, 0.9764], ["C", "2i", 0.2338, 0.2102, 0.6186], ["C", "2i", 0.2662, 0.7616, 0.9016], ["C", "2i", 0.3424, 0.3386, 0.1275], ["C", "2i", 0.3474, 0.597, 0.0818], ["C", "2i", 0.3525, 0.2441, 0.7224], ["C", "2i", 0.3947, 0.4586, 0.6496], ["C", "2i", 0.409, 0.5092, 0.1556], ["O", "2i", 0.0943, 0.7959, 0.5446], ["O", "2i", 0.2017, 0.147, 0.3152], ["O", "2i", 0.246, 0.5578, 0.4248], ["O", "2i", 0.2545, 0.8361, 0.3418], ["O", "2i", 0.4112, 0.9907, 0.1797], ["O", "2i", 0.4658, 0.8583, 0.5717], ["N", "2i", 0.0494, 0.6613, 0.7392], ["N", "2i", 0.1778, 0.6025, 0.8962], ["N", "2i", 0.2615, 0.3448, 0.5738], ["N", "2i", 0.4545, 0.4032, 0.7426], ["H", "2i", 0.0459, 0.5719, 0.2295], ["H", "2i", 0.0542, 0.2746, 0.8672], ["H", "2i", 0.1584, 0.1247, 0.0047], ["H", "2i", 0.1304, 0.0997, 0.5741], ["H", "2i", 0.2166, 0.9044, 0.7746], ["H", "2i", 0.3753, 0.8359, 0.9725], ["H", "2i", 0.3725, 0.1716, 0.783], ["H", "2i", 0.3908, 0.267, 0.1817], ["H", "2i", 0.3941, 0.7304, 0.1062], ["H", "2i", 0.4521, 0.5776, 0.6389]], "relaxed_in": "r²SCAN+rVV10", "starting_structure": "a measured one from the Crystallography Open Database"}, "ground_state": {"method": "r²SCAN+rVV10", "program": "dft", "energy_above_hull_meV_per_atom": 183, "magnetic_order": "antiferromagnetic"}, "notes_on_the_results": {"notes": ["They are fitted to E = −Σ J e·e over pairs of unit vectors, so a positive J favours parallel spins. There are 5 couplings, out to 9.4 Å, which take in those of longer bonds. Of the couplings, 2 are too small to tell from none, and taken as none. The fit misses the energies by 0.04 meV per spin, where those energies span 6.0 meV per spin. One of the orders lies 0.15 meV per spin below the calculated order.", "All of one atom's couplings add up to: Co +5.77 meV. In such a sum each counts as positive where it favours this order. In the model, parallel spins lie 5.8 meV per spin above this order, with the structure held.", "Cooled in UppASD, the model ends in a spiral or canted state, 0.11 meV per spin below this order. That gain is 3.7% of the cooled state's energy. In that state the Co–Co pairs at 6.58 Å that are opposed in this order have a mean cosine of +1.00.", "In a classical Monte Carlo (UppASD) the cooled state orders at 1.5 K, against 23 K in mean field. Since that state isn't the collinear order that was calculated, neither of its temperatures is given as a value. In one direction its order has next to no stiffness, since its layers or chains are hardly coupled or since couplings cancel, and a lone layer or chain of such spins never quite orders. So the Monte Carlo's figure is only an estimate: the temperature at which the order spreads across the finite sample that was simulated, or across one of its layers. Whether and where the real crystal orders would depend on its anisotropy and on quantum fluctuations, which are left out.", "The remaining notes are on the crystal's structure and ground state.", "Its volume ends 5% smaller than in the measured structure from which it began."]}, "run_times": {"this_property": ["r²SCAN+rVV10 single point, 13 runs (spin-polarised): from 34 s (70 atoms, 18 k-points) to 2.4 min (140 atoms, 12 k-points) on 16 vCPUs (AMD EPYC), summing to 17 min.", "UppASD, classical Heisenberg Monte Carlo temperature scan with the model's ground state (2 spins and 3 couplings per cell, supercells of some thousands of spins): 78 s on 16 vCPUs (AMD EPYC).", "Together these used 4.8 vCPU-hours."]}}